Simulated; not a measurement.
{"property": "adsorption energy", "adsorbate": "CoCp(CO)2", "adsorbate_name": "dicarbonyl(cyclopentadienyl)cobalt", "adsorbate_formula": "C7H5CoO2", "surface": "a free monolayer of MoS₂", "series": ["Adsorption of compounds of Co on a free monolayer of MoS₂, changing the ligands", "Adsorption of CoCp(CO)2 on layered materials, changing the material"], "definition": "The energy of the slab with one adsorbate, less those of the relaxed clean slab and the free adsorbate, so that a negative one means binding. It has no zero-point, thermal or spin–orbit term.", "method": "Plane-wave PAW DFT, with a dipole correction and Gaussian smearing of 0.01 eV, extrapolated to none. r²SCAN+rVV10 relaxed the slabs at a cutoff of 570 eV with a shifted 2×2 mesh. rev-vdW-DF2, RPBE-D3, HSE06-D3 and ωB97M-V are self-consistent single points on those structures, at 510 eV (570 for ωB97M-V). D3 is the dftd3 library's, with zero damping for RPBE and Becke–Johnson damping for HSE06. The free adsorbate is in a box, at Γ, relaxed from a conformer that the learned potential OrbMol chose. The DFT code's cutoffs are the middle of a smooth edge, and its single points have its search for lower electronic states. The slab's runs have no spin, and that with the adsorbate was tested for a magnetic state.", "slab": "The sheet has the bulk crystal's lattice, and one atom is held so that it can't drift. Its cell has 32 S and 16 Mo, and one adsorbate on one side, which is 0.72 per nm².", "search": "The learned potential PET-MAD with D3 and another learned potential proposed poses from 240 starts and 48 further moves. DFT took a few steps in 14 trials, and went on to relax 4. The search was for the whole molecule, and didn't look for its reactions, whose products may lie much lower. A further search with PET-MAD, from 80 more starts, let the molecule's ligands slip on its metal, and DFT's trials include its best whole poses. Starts were put in contact, so a barrier may lie between the gas and a structure here.", "known_errors": "Against 9 measured energies of hydrocarbons, N₂ and CO on graphite or graphene, r²SCAN+rVV10 passed our check. It missed them by 0.01 eV on average (3% of their mean), and changes between like cases by 0.02 eV (7%). The other methods' errors in the energies were 6% in rev-vdW-DF2 and 6% in RPBE-D3. None of those adsorbates had Co, so this case counts as unchecked. In 76 adsorptions of molecules on silicon and, less often, its oxide and nitride, mostly weak ones, the mean differences from our values corrected to CCSD(T) were 8% (0.05 eV) for r²SCAN+rVV10, 10% for rev-vdW-DF2, 12% for ωB97M-V, 15% for RPBE-D3 and 17% for HSE06-D3. In 70 random cases, two searches that were at least as thorough as this one differed by over 0.05 eV in five (by up to 1.2 eV, or about 50%), and in a sixth only one of them found a minimum with the molecule whole. So a lower structure is missed in a few per cent or more. In 25 cases, 1.3 to 2 times the area moved the energy by 0.02 eV on average (1%), and 0.19 at most. In 27 cases on nine crystalline faces, a slab half as thick again moved it by 0.01 eV on average (1%) and 0.08 at most, but on rutile TiO₂(110) the thickness moved it by up to 0.3 eV (12%).", "adsorption_energy_eV": {"r²SCAN+rVV10": -0.53, "rev-vdW-DF2": -0.49, "RPBE-D3": -0.56, "HSE06-D3": -0.72, "ωB97M-V": -0.61}, "agreement": "The 5 functionals agree on the sign. They span 0.23 eV, or 43% of r²SCAN+rVV10's value.", "log10_of_the_desorption_rate_per_s": {"about": "Only an estimate, which takes the binding energy for the barrier. Its prefactor of 1e16 per second is assumed, and could be off by two or three powers of ten. Each 0.1 eV of error in the energy is about another, and r²SCAN+rVV10 mostly binds too strongly, so the true rate is probably higher, and may lie outside the range. A reaction may come first.", "150 °C": {"r²SCAN+rVV10": 10, "range_over_the_functionals": [7, 10]}, "300 °C": {"r²SCAN+rVV10": 11, "range_over_the_functionals": [10, 12]}}, "in_r²SCAN+rVV10": {"geometry": {"about": "A bond here is a distance within 0.4 Å of the sum of two covalent radii, or 0.3 Å with H.", "binding": "No atom of it is within bonding distance of the surface, and it has no ordinary hydrogen bond.", "pair_that_comes_nearest_to_a_bond_ang": {"adsorbate Co to surface S": 3.88}, "height_of_its_lowest_O_over_the_outermost_S_ang": 3.0, "its_most_changed_bonds_free_and_adsorbed_ang": {"Co–C": [[2.052, 2.095], [2.092, 2.059], [2.063, 2.058], [2.091, 2.094]], "C–C": [[1.415, 1.439], [1.441, 1.419], [1.423, 1.405], [1.405, 1.419]]}, "largest_move_in_the_slab_but_for_H_ang": {"S": 0.01}, "shortest_distance_to_its_periodic_images_ang": 7.69}, "parts_of_the_energy_eV": {"straining_the_slab": 0.0, "straining_the_adsorbate": 0.0, "joining_the_two_in_those_shapes": -0.53}, "rVV10's_term_within_the_whole_eV": -0.4, "bader_charges_e": {"net_on_the_adsorbate's_atoms": 0.01}, "dipole_of_the_free_adsorbate_debye": 3.1, "shift_of_the_vacuum_level_on_adsorption_eV": -0.42, "structure": {"about": "In Å, from the slab's nearest atom, with z along the outward normal.", "cell_ang": [[12.693, 0.0, 0.0], [-6.346, 10.992, 0.0], [0.0, 0.0, 24.0]], "adsorbate": ["Co -3.79 1.12 3.66", "C -2.18 -0.19 3.38", "C -2.08 0.51 4.63", "C -3.20 0.18 5.43", "C -4.03 -0.67 4.65", "C -3.38 -0.92 3.39", "H -1.47 -0.14 2.57", "H -1.27 1.17 4.91", "H -3.41 0.54 6.43", "H -4.99 -1.07 4.95", "H -3.78 -1.53 2.59", "C -3.30 2.72 3.25", "O -2.98 3.79 3.01", "C -5.42 1.44 3.26", "O -6.53 1.66 3.02"], "nearest_atoms_of_the_slab": ["S 0.00 0.00 0.00", "S -4.76 -2.75 0.00", "S -3.17 0.00 0.00", "S -6.34 0.00 0.00", "S -3.17 5.50 0.00", "S -1.59 2.74 0.00", "S -7.93 2.75 0.00", "S -4.76 2.75 0.00", "S -1.59 -2.75 0.00", "Mo -3.17 -1.83 -1.56"]}}, "orbital_levels_from_the_vacuum_eV": {"about": "A thin slab's edges differ from a thick crystal's, and may be those of either face. An empty level within 1.2 eV of the vacuum is left out.", "r²SCAN+rVV10": {"clean_slab_over_the_whole_zone": {"highest_filled": -6.16, "lowest_empty": -4.4}, "free_adsorbate": {"highest_filled": -5.24, "lowest_empty": -2.22}, "clean_slab_on_the_mesh": {"highest_filled": -6.19, "lowest_empty": -4.34}, "with_the_adsorbate_on_the_mesh": {"highest_filled": -5.13, "lowest_empty": -3.92, "shares_of_those_on_the_adsorbate": [0.96, 0.0]}}, "HSE06": {"clean_slab_over_the_whole_zone": {"highest_filled": -6.38, "lowest_empty": -4.23}, "free_adsorbate": {"highest_filled": -5.78, "lowest_empty": -1.35}, "clean_slab_on_the_mesh": {"highest_filled": -6.44, "lowest_empty": -4.16}, "with_the_adsorbate_on_the_mesh": {"highest_filled": -5.62, "lowest_empty": -3.82, "shares_of_those_on_the_adsorbate": [0.96, 0.0]}}}, "runs_below": "They are those on the slab with its adsorbate, and any that ran out of memory. The references' had like inputs, and are left out with their warnings. The first steps were stopped after six on purpose, which the DFT code can call a failure.", "run_times": ["relaxations with a learned potential, and not DFT (63 atoms): 41 s on one shared H100.", "search for poses with the learned potential PET-MAD-S 1.6.0 and D3, 2 runs (63 atoms): 479 to 1,041 s each on 16 vCPUs (AMD EPYC, Intel Xeon).", "r²SCAN+rVV10 first steps from several poses in the DFT code, 4 runs (63 atoms): 326 to 705 s each on 8 vCPUs (AMD EPYC).", "r²SCAN+rVV10 relaxation, 6 runs (63 atoms): 184 to 698 s each on 8 vCPUs (AMD EPYC).", "r²SCAN+rVV10 single point, 2 runs (63 atoms): 700 to 732 s each on 8 vCPUs (AMD EPYC).", "rev-vdW-DF2 and RPBE single points (63 atoms): 69 s on 8 vCPUs (AMD EPYC).", "HSE06 single point (63 atoms): 23 s on one H200.", "ωB97M-V single point (63 atoms): 57 s on one H200."]}